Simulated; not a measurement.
{"formula": "In4SeS5", "space_group": "Pmmn", "property": "Bader charges", "method": {"name": "r²SCAN+rVV10, with Bader's analysis of the density", "program": "our DFT code", "known_error": "In our tests on over 100 crystals, our DFT code's and VASP's mean charges of an element differed by 0.01 e in the median, and by about 0.3 e at most, in perchlorates, where our DFT code's match a calculation with all the electrons."}, "notes": ["Sites are numbered by element in the order of the structure's list, and are given only where an element's atoms differ by 0.05 e or more.", "A Bader charge is not an oxidation state: in a salt it's usually smaller, and in an alloy it also counts how the atoms share the space.", "Our own script averages the atoms' charges, and gives any maximum of the density on a bond between two like atoms of a non-metal or metalloid to those atoms."], "caution": "The crystal's structure or ground state is in some doubt; see the notes after the results.", "structure": {"origin_choice": 2, "cell": {"a": 7.76, "b": 10.235, "c": 6.12}, "sites": [["In", "4e", 0.25, 0.5095, 0.0135], ["In", "4f", 0.0015, 0.25, 0.5058], ["Se", "2a", 0.25, 0.25, 0.7854], ["S", "2b", 0.25, 0.75, 0.2382], ["S", "8g", 0.004, 0.5639, 0.7522]], "relaxed_in": "r²SCAN+rVV10", "starting_structure": "a calculated one from the Alexandria database"}, "values": {"mean_charges_e": {"In": 1.39, "Se": -0.78, "S": -0.95}, "charges_of_unlike_sites_e": {"In1": 1.45, "In2": 1.32}, "mean_basin_volumes_Å3": {"In": 17.2, "Se": 31.4, "S": 28.6}}, "ground_state": {"method": "r²SCAN+rVV10", "program": "our DFT code", "energy_above_hull_meV_per_atom": 69, "magnetic_order": "none"}, "notes_on_the_results": {"notes": ["The remaining notes are on the crystal's structure and ground state.", "At its size, the gap in r²SCAN+rVV10 is typically 20 to 40% too narrow, by our tests, and can be under half the real one."]}, "run_times": {"this_property": ["Our DFT code, r²SCAN+rVV10 single point with Bader charges (20 atoms, 72 k-points): 16 s on 16 vCPUs (AMD EPYC)."]}}